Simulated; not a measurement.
{"material": "P6₃/mmc La(0001) on Fm-3m Co(111)", "family": "joints between two conductors", "design": {"substrate": "Co Fm-3m", "film": "La", "fit": 1}, "method": "One abrupt interface between two stoichiometric slabs in vacuum, at 0 K, with the film strained to the substrate. Each crystal was relaxed beforehand in r²SCAN+rVV10 in VASP. The learned potential PET-MAD ranked its faces and endings, and with D3 chose the arrangement, and but for a ferromagnet set the film's thinning and inner displacements and each slab's far face, which DFT holds as they are. r²SCAN+rVV10 in our DFT code (PAW, 480 eV, dipole correction) relaxed up to 6 Å on each side of the interface, and the same atoms of each slab alone, for up to three pairs of endings. The values are those of the pair with the highest work of separation less what its two cuts cost in the potential.", "check_against_measurements": {"summary": "The works were compared with published values for 30 pairs. The 6 pairs of solid elements, whose values rest on estimated surface energies, were 0.27 J/m² off (root mean square), but the 24 of a metal on a carbide, nitride or boride, mostly measured as liquid drops and then raised by 28% (the median by which the solid metals' calculated surface energies exceed their liquids' measured surface tensions), were 1.3 J/m² too high on average, and their differences hardly beat predicting none (1.15 against 1.26 J/m²). The work functions of 41 faces, nearly all of elements, were 0.31 eV off, and 0.11 eV too low on average. Works between other compounds, and the distance, are unchecked. About a fifth of the library was added after this comparison: most of its magnets, ordered alloys and semimetals, every crystal of over 24 atoms, and those with Pr, Nd or a noble gas.", "properties": {"work of separation": {"bar": "missed, with an error in a change of 1.18 J/m², against a bar of 0.45 and 1.44 for predicting no change", "least_change_taken_as_resolved": "1.45 J/m²"}, "contact potential": {"bar": "missed, with an error in a change of 0.41 eV, against a bar of 0.30 and 0.82 for predicting no change", "least_change_taken_as_resolved": "0.45 eV"}}}, "warnings": ["Nothing tests whether the two crystals would react, or whether this interface could be grown. Other faces, endings or oxygen contents can give very different values."], "caution": "Some of these results are doubtful; see the notes after them.", "substrate": {"formula": "Co", "space_group": "Fm-3m", "lattice_lengths_A": [3.502, 3.502, 3.502], "face": "(111)", "cells_in_the_ending": 1, "outer_planes_before_relaxing": "Co, Co at 2.0 Å", "bare_work_function_eV": 5.19}, "film": {"formula": "La", "space_group": "P6_3/mmc", "lattice_lengths_A": [3.75, 3.75, 11.956], "face": "(0001)", "cells_in_the_ending": 1, "outer_planes_before_relaxing": "La, La at 3.0 Å", "bare_work_function_eV": 3.38}, "fit": "3 cells of La(0001) on 7 of Co(111), with [01-10] along [2-31], in 37.2 Å² and 54 atoms; the film is strained by +0.9% and +0.9% in the plane and −0.8% along its normal", "values": {"work_of_separation_J_per_m2": 3.27, "shortest_distance_across_A": 2.57, "contact_potential_eV": -1.81}, "standard_errors": {}, "definitions": {"work_of_separation_J_per_m2": "The energy to part the interface into two relaxed slabs, with the film still strained.", "shortest_distance_across_A": "The shortest distance between an atom of the substrate and one of the film.", "contact_potential_eV": "The film's work function less the substrate's, on the bare faces that join."}, "search": ["the learned potential PET-MAD, with D3's dispersion, relaxed 32 placings, and has a work of separation of 3.98 J/m² for this one", "La ends, before relaxing and in one cell of its face, in La, La at 3.0 Å", "the potential has no spin, and was given Ni in place of Co", "in the search, ferromagnetic Co kept its bulk's structure throughout"], "other_endings": [], "bonding": "shortest distance across 2.57 Å (La–Co, the film's atom first); contacts within 1.17 times their covalent radii and 0.7 Å of both atoms' shortest: La–Co 18.8 per nm² at 2.57–2.89 Å", "structure": {"cell_A": [[-1.238, 6.434, 0.0], [-4.953, -4.289, 0.0], [0.0, 0.0, 34.56]], "symbols": "Co Co Co Co Co Co Co Co Co Co Co Co Co Co Co Co Co Co Co Co Co Co Co Co Co Co Co Co Co Co Co Co Co Co Co Co Co Co Co Co Co Co La La La La La La La La La La La La", "substrate_atoms": 42, "positions_from_the_learned_potential_A": [[-2.48, -1.43, 6.82], [-3.71, -0.71, 8.84], [-3.71, -2.14, 10.87], [-2.48, -1.43, 12.89], [-3.71, -0.71, 14.91], [-3.71, -2.14, 16.93], [-3.71, 0.71, 6.82], [-4.95, 1.43, 8.84], [-4.95, -0.0, 10.87], [-3.71, 0.71, 12.89], [-4.95, 1.43, 14.91], [-4.95, -0.0, 16.93], [-1.24, 0.71, 6.82], [-2.48, 1.43, 8.84], [-2.48, -0.0, 10.87], [-1.24, 0.71, 12.89], [-2.48, 1.43, 14.91], [-2.48, -0.0, 16.93], [-2.48, 2.86, 6.82], [-3.71, 3.57, 8.84], [-3.71, 2.14, 10.87], [-2.48, 2.86, 12.89], [-3.71, 3.57, 14.91], [-3.71, 2.14, 16.93], [-4.95, 2.86, 6.82], [-4.95, -2.86, 8.84], [0.0, 0.0, 10.87], [-4.95, 2.86, 12.89], [-4.95, -2.86, 14.91], [0.0, 0.0, 16.93], [-4.95, -1.43, 6.82], [-1.24, 3.57, 8.84], [-1.24, 2.14, 10.87], [-4.95, -1.43, 12.89], [-1.24, 3.57, 14.91], [-1.24, 2.14, 16.93], [-1.24, 5.0, 6.82], [-1.24, -0.71, 8.84], [-2.48, 4.29, 10.87], [-1.24, 5.0, 12.89], [-1.24, -0.71, 14.91], [-2.48, 4.29, 16.93], [-0.75, 3.32, 27.74], [-2.81, 4.03, 24.99], [-4.35, 2.43, 22.1], [-3.74, -0.73, 19.11], [-1.99, -0.25, 27.74], [-4.05, 0.46, 24.99], [-0.62, 3.12, 22.19], [-0.03, -0.02, 19.24], [-4.46, 2.61, 27.74], [-0.33, 1.17, 24.99], [-1.83, -0.41, 22.09], [-2.52, 2.82, 19.12]], "relaxed_positions_A": [[-2.48, -1.43, 6.82], [-3.71, -0.71, 8.84], [-3.71, -2.14, 10.87], [-2.48, -1.43, 12.88], [-3.71, -0.71, 14.93], [-3.7, -2.18, 16.91], [-3.71, 0.71, 6.82], [-4.95, 1.43, 8.84], [-4.95, 0.0, 10.87], [-3.71, 0.71, 12.88], [-4.94, 1.42, 14.87], [-4.98, 0.01, 16.9], [-1.24, 0.71, 6.82], [-2.48, 1.43, 8.84], [-2.48, 0.0, 10.87], [-1.24, 0.72, 12.88], [-2.47, 1.44, 14.91], [-2.44, 0.02, 16.92], [-2.48, 2.86, 6.82], [-3.71, 3.57, 8.84], [-3.71, 2.14, 10.87], [-2.47, 2.86, 12.89], [-3.71, 3.57, 14.91], [-3.73, 2.11, 16.91], [-4.95, 2.86, 6.82], [-4.95, -2.86, 8.84], [0.0, 0.0, 10.87], [-4.95, 2.86, 12.88], [-4.95, -2.84, 14.87], [0.01, 0.0, 16.76], [-4.95, -1.43, 6.82], [-1.24, 3.57, 8.84], [-1.24, 2.14, 10.87], [-4.95, -1.42, 12.88], [-1.24, 3.58, 14.91], [-1.2, 2.14, 16.91], [-1.24, 5.0, 6.82], [-1.24, -0.71, 8.84], [-2.48, 4.29, 10.87], [-1.24, 5.0, 12.88], [-1.25, -0.72, 14.87], [-2.49, 4.32, 16.92], [-0.75, 3.35, 28.06], [-2.82, 4.06, 25.31], [-4.35, 2.42, 22.21], [-3.76, -0.72, 19.34], [-1.99, -0.23, 28.06], [-4.05, 0.48, 25.31], [-0.62, 3.13, 22.22], [-0.02, -0.01, 19.32], [-4.47, 2.63, 28.06], [-0.34, 1.2, 25.31], [-1.85, -0.44, 22.24], [-2.5, 2.88, 19.38]], "largest_force_eV_per_A": 0.079}, "notes_on_the_results": {"warnings": ["The interface has rearranged, moving an atom of La in La by 2.7 Å. The work includes that, and another search could end elsewhere."]}, "run_times": ["structure search with the learned potential PET-MAD and D3 (54 atoms): 121 s on 16 vCPUs (AMD EPYC).", "r²SCAN+rVV10 relaxation of a slab in our DFT code, 2 runs (42 to 54 atoms): 135 to 2,120 s each on 16 vCPUs (AMD EPYC).", "r²SCAN+rVV10 single point of a slab in our DFT code, 2 runs (42 to 54 atoms): 80 to 749 s each on 16 vCPUs (AMD EPYC).", "r²SCAN+rVV10 relaxation of a slab in our DFT code (12 atoms): 166 s on 16 vCPUs (Intel Xeon).", "r²SCAN+rVV10 single point of a slab in our DFT code (12 atoms): 30 s on 16 vCPUs (AMD EPYC)."]}